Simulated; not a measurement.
{"formula": "Li4Dy3BiS8", "space_group": "R-3m", "property": "relaxed structure and formation energy", "method": {"name": "r²SCAN", "program": "our DFT code", "known_error": "On compounds of trivalent lanthanides with 4f in the core in our tests, it missed measured volumes by 1.5% and five formation enthalpies by 0.1 eV per atom on average. Its competing phases and elements may have used any of our builds. Put on one zero, their energies agreed within 0.13 meV per atom in nine of ten, but about one magnetic run in fifty ended in another state."}, "notes": ["A learned potential took the relaxation's first steps, and DFT finished it. No distortion of lower symmetry was looked for, except any that an order of spins or orbitals brings, so the crystal may be unstable against one.", "The values with spin–orbit coupling rest on a further run, with no atom moved. All the others leave it out. In our tests on four compounds of Pb, formation energies lay 0.12 eV per atom below measured enthalpies on average without the coupling, and 0.03 below with it.", "The hull is built from a list of measured and predicted phases of these elements, in the same method. Most of those were relaxed by a learned potential and then loosely by DFT, which in a few left the potential's cell as it was.", "A label such as Li1 counts that element's sites, in the structure's order.", "The formation energy is relative to bcc Li, hcp Dy (taken without spin, though weak 5d moments would lower that metal by about 20 meV per atom in r²SCAN with 4f frozen), rhombohedral Bi and orthorhombic S₈.", "Our list of phases has no other structure of this formula, so none was compared.", "Dy is calculated as trivalent, with its 4f electrons held in the core, so their moment and levels are left out. Its PAW file is pslibrary's, regenerated with an added f projector that was set by agreement with VASP.", "Holding 4f in the core leaves false steps in formation energy from one lanthanide to the next. The energy above the hull mostly cancels these steps. A frozen 4f shell overstates the lanthanides' contraction. In our r²SCAN tests against measured cells, insulators' volumes were typically 2% too large with Pr or Nd and 1 to 2% too small with Dy to Tm, against 0.5% too large with Y, La or Lu.", "Without spin–orbit coupling, the gap in r²SCAN of a compound of Pb, Bi or Po can be far wider than the real one, as it is in PbTe and Bi₂Te₃.", "With spin–orbit coupling a gap in r²SCAN is usually too narrow, so it needn't be nearer the real one than the gap without.", "Its values with spin–orbit coupling are our DFT code's without it, plus the changes that VASP finds in r²SCAN, since our DFT code can't add it with our PAW files that hold 4f electrons in the core."], "caution": "Some of these results are doubtful; see the notes after them.", "structure": {"cell": {"a": 7.851, "c": 18.594}, "sites": [["Li", "3a", 0, 0, 0], ["Li", "9e", 0.5, 0, 0], ["Dy", "9d", 0.5, 0, 0.5], ["Bi", "3b", 0, 0, 0.5], ["S", "6c", 0, 0, 0.2493], ["S", "18h", 0.1635, 0.8365, 0.0824]], "relaxed_in": "r²SCAN", "before_relaxation": {"source": "a calculated one from the Alexandria database", "space_group": "R-3m", "cell": {"a": 7.871, "c": 18.632}, "sites": [["Li", "3a", 0, 0, 0], ["Li", "9e", 0.5, 0, 0], ["Dy", "9d", 0.5, 0, 0.5], ["Bi", "3b", 0, 0, 0.5], ["S", "6c", 0, 0, 0.2494], ["S", "18h", 0.1634, 0.8366, 0.082]]}}, "values": {"formation_energy_eV_per_atom": -1.804, "energy_above_hull_meV_per_atom": 3, "band_gap_eV": 2.38, "density_g_per_cm3": 4.92, "volume_Å3_per_atom": 20.68, "magnetic_order_without_4f_moments": "none", "formation_energy_with_spin_orbit_eV_per_atom": -1.781, "band_gap_with_spin_orbit_eV": 2.21, "dimensions_of_bonding": 3, "is_polar": false, "nearest_neighbours_Å": {"Li–S": 2.7, "Dy–S": 2.74, "Bi–S": 2.79}, "neighbours": {"Li1": "6 S at 2.70 Å [LiS₆ octahedron]", "Li2": "6 S at 2.75 Å [LiS₆ octahedron, angles 87 to 93°]", "Dy": "6 S at 2.74 Å [DyS₆ octahedron]", "Bi": "6 S at 2.79 Å [BiS₆ octahedron]", "S1": "3 Dy at 2.74 Å and 3 Li at 2.75 Å", "S2": "3 Li (1 at 2.70 and 2 at 2.75 Å), 2 Dy at 2.74 Å and 1 Bi at 2.79 Å"}, "shortest_distances_of_other_pairs_Å": {"Li–Dy": 3.84, "Li–Bi": 3.84, "Li–Li": 3.93, "Dy–Dy": 3.93, "Dy–Bi": 3.93}, "lowest_mixture_of_other_formulas": [{"formula": "LiDyS2", "space_group": "R-3m", "share_of_atoms": 0.75, "formation_energy_eV_per_atom": -2.126, "structure_is_from": "the Materials Project"}, {"formula": "LiBiS2", "space_group": "R-3m", "share_of_atoms": 0.25, "formation_energy_eV_per_atom": -0.849, "structure_is_from": "the Materials Project"}], "energy_above_that_mixture_meV_per_atom": 3}, "notes_on_the_results": {"notes": ["Through its 6 S, Li1 shares edges with 6 Li and 6 Dy, and corners with 6 Bi. Through its 6 S, Li2 shares edges with 6 Li, 4 Dy and 2 Bi, and corners with 6 Dy. Through its 6 S, Dy shares edges with 6 Li, 4 Dy and 2 Bi, and corners with 6 Li. Through its 6 S, Bi shares edges with 6 Li and 6 Dy, and corners with 6 Li.", "No moments survive from a start with parallel spins.", "Whether the band gap is direct is left open, since the calculated cell is nearly 4 copies of a smaller one, whose bands it folds together.", "In VASP's r²SCAN, the gap with spin–orbit coupling is 2.24 eV, against 2.41 eV without it. Its band edges weren't searched for again with spin–orbit coupling, so its gap with that may be too wide."]}, "run_times": {"relaxation_and_ground_state": ["The learned potential PET-OMat, first guess at the structure, which DFT may not use (16 atoms): 13 s on 4 vCPUs (AMD EPYC).", "Our DFT code, r²SCAN single point, 2 runs (16 atoms): 16 s (3×3×3 k-mesh, spin-polarised) and 21 s (5×5×5 k-mesh) on 4 vCPUs (Intel Xeon).", "Our DFT code, r²SCAN relaxation (16 atoms, 3×3×3 k-mesh, 6 steps): 18 s on 4 vCPUs (Intel Xeon).", "Our DFT code, r²SCAN single point with band energies, 2 runs (16 atoms, 3×3×3 k-mesh): 19 s (bands at 24 k-points) and 23 s (bands at 40 k-points) on 4 vCPUs (Intel Xeon)."]}}